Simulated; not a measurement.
{"formula": "SrYNiSe3", "space_group": "C2/m", "property": "Bader charges", "method": {"name": "r²SCAN, with Bader's analysis of the density", "program": "our DFT code", "known_error": "In our tests on over 100 crystals, our DFT code's and VASP's mean charges of an element differed by 0.01 e in the median, and by about 0.3 e at most, in perchlorates, where our DFT code's match a calculation with all the electrons."}, "notes": ["Sites are numbered by element in the order of the structure's list, and are given only where an element's atoms differ by 0.05 e or more.", "A Bader charge is not an oxidation state: in a salt it's usually smaller, and in an alloy it also counts how the atoms share the space.", "Our own script averages the atoms' charges, and gives any maximum of the density on a bond between two like atoms of a non-metal or metalloid to those atoms.", "Electrons between the atoms, as in an electride, count as an atom's unless the density has a maximum there.", "The remaining notes are on the crystal's structure and ground state.", "Without a U, r²SCAN can turn an insulating sulfide or selenide with moments into a metal, as r²SCAN did GaV₄S₈ in our tests, though most such metals had no gap in HSE06 either.", "r²SCAN can give a metal moments that are too large, or that the real one lacks, and can choose the wrong order."], "caution": "The crystal's structure or ground state is in some doubt; see the notes after the results.", "structure": {"cell": {"a": 13.58, "b": 4.07, "c": 10.569, "beta": 93.14}, "sites": [["Sr", "4i", 0.249, 0, 0.265], ["Y", "2a", 0, 0, 0], ["Y", "2c", 0, 0, 0.5], ["Ni", "4i", 0.4776, 0, 0.7538], ["Se", "4i", 0.0786, 0, 0.7534], ["Se", "4i", 0.3629, 0, 0.9208], ["Se", "4i", 0.3639, 0, 0.5656]], "relaxed_in": "r²SCAN", "starting_structure": "a calculated one from the Alexandria database"}, "values": {"mean_charges_e": {"Sr": 1.53, "Y": 1.92, "Ni": 0.29, "Se": -1.25}, "charges_of_unlike_sites_e": {"Se1": -1.22, "Se2": -1.24, "Se3": -1.28}, "mean_basin_volumes_Å3": {"Sr": 19.4, "Y": 14.8, "Ni": 14.5, "Se": 32.4}}, "ground_state": {"method": "r²SCAN", "program": "our DFT code", "energy_above_hull_meV_per_atom": 71, "magnetic_order": "antiferromagnetic", "kind_of_order_is_decided_in_this_method": false}, "notes_on_the_results": {"notes": ["The remaining notes are on the crystal's structure and ground state.", "The crystal's relaxation began in space group Cmcm with 12 atoms in the primitive cell, and didn't keep that symmetry.", "The magnetic order is undecided, since the lowest states are too close to rank with confidence."]}, "run_times": {"this_property": ["Our DFT code, r²SCAN single point with Bader charges (24 atoms, 160 k-points, spin-polarised): 3.7 min on 16 vCPUs (Intel Xeon)."]}}